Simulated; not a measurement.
{"formula": "K2(PF6)F2", "space_group": "C2/m", "property": "band gap", "method": {"name": "HSE06, without phonons or spin–orbit coupling", "program": "dft", "known_error": "We have no test on such magnets, and in our tests on 44 magnetic insulators of 3d metals HSE06 missed the measured gap by 0.7 eV on average."}, "notes": ["The least direct gap is taken within one spin.", "Coordinates of k are in the reciprocal axes of the conventional cell.", "The remaining notes are on the crystal's structure and ground state.", "r²SCAN can choose the wrong magnetic order, or give one to a crystal that really has none."], "caution": "The crystal's structure or ground state is in some doubt; see the notes after the results.", "structure": {"cell": {"a": 10.48, "b": 7.6, "c": 4.867, "beta": 113.68}, "sites": [["K", "4i", 0.324, 0, 0.701], ["P", "2a", 0, 0, 0], ["F", "4i", 0.0954, 0, 0.812], ["F", "4i", 0.4256, 0, 0.2958], ["F", "8j", 0.0988, 0.1508, 0.2196]], "relaxed_in": "r²SCAN", "starting_structure": "a calculated one from the Alexandria database"}, "values": {"band_gap_eV": 4.37, "gap_type": "indirect, but nearly direct", "valence_top_at": "zone-boundary point k = (1, 0, 0)", "conduction_bottom_at": "zone-boundary point k = (0, 0, 0.5)", "least_direct_gap_eV": 4.38, "least_direct_gap_at": "zone-boundary point k = (0, 0, 0.5)", "sizes_of_the_largest_moments_within_atomic_spheres_μB": {"F": 0.48}}, "ground_state": {"method": "r²SCAN", "program": "dft", "energy_above_hull_meV_per_atom": 38, "band_gap_eV": 2.39, "magnetic_order": "ferromagnetic", "kind_of_order_is_decided_in_this_method": false}, "notes_on_the_results": {"notes": ["Both edges belong to the minority spin.", "The remaining notes are on the crystal's structure and ground state.", "The magnetic order is undecided, since the lowest states are too close to rank with confidence."]}, "run_times": {"this_property": ["HSE06 single point with band energies (11 atoms, 36 k-points, bands at 4 k-points, spin-polarised): 21 s on 16 vCPUs (Intel Xeon)."]}}